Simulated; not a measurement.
{"formula": "Ta2NiIr", "space_group": "I4/mmm", "property": "relaxed structure and formation energy", "method": {"name": "r²SCAN", "program": "dft", "known_error": "On alloys and other crystals with few anions or none in our tests, it missed measured formation enthalpies by 0.05 eV per atom and volumes by 1.5% on average. Its competing phases and elements may have used any of our builds. Put on one zero, their energies agreed within 0.13 meV per atom in nine of ten, but about one magnetic run in fifty ended in another state."}, "notes": ["A learned potential took the relaxation's first steps, and DFT finished it. No distortion of lower symmetry was looked for, except any that an order of spins or orbitals brings, so the crystal may be unstable against one.", "The values with spin–orbit coupling rest on a further run, with no atom moved. All the others leave it out.", "The hull is built from a list of measured and predicted phases of these elements, in the same method. Most of those were relaxed by a learned potential and then loosely by DFT, which in a few left the potential's cell as it was.", "In our tests the cohesive energies of 22 transition metals missed by 0.4 eV per atom on average, and a compound carries its elements' errors in proportion.", "The states at the Fermi level are averaged over about 0.1 eV.", "The formation energy is relative to bcc Ta, ferromagnetic fcc Ni and fcc Ir.", "Our list of phases has no other structure of this formula, so none was compared."], "values": {"formation_energy_eV_per_atom": -0.415, "energy_above_hull_meV_per_atom": 104, "cohesive_energy_eV_per_atom": 7.34, "band_gap_eV": 0.0, "states_at_fermi_level_per_eV_per_atom": 0.63, "unenhanced_sommerfeld_coefficient_mJ_per_K2_per_mol_of_atoms": 1.5, "density_g_per_cm3": 16.99, "volume_Å3_per_atom": 14.98, "magnetic_order": "none", "formation_energy_with_spin_orbit_eV_per_atom": -0.425, "band_gap_with_spin_orbit_eV": 0.0, "states_at_fermi_level_with_spin_orbit_per_eV_per_atom": 0.64, "dimensions_of_bonding": 3, "is_polar": false, "nearest_neighbours_Å": {"Ta–Ir": 2.76, "Ta–Ni": 2.76}, "neighbours": {"Ta": "4 Ni at 2.76 Å, 4 Ir at 2.76 Å and 4 Ta at 2.79 Å [cuboctahedron]", "Ni": "8 Ta at 2.76 Å and 4 Ir at 2.79 Å [cuboctahedron]", "Ir": "8 Ta at 2.76 Å and 4 Ni at 2.79 Å [cuboctahedron]"}, "shortest_distances_of_other_pairs_Å": {"Ni–Ni": 3.94, "Ir–Ir": 3.94}, "lowest_mixture_of_other_formulas": [{"formula": "Ta3Ir", "space_group": "Pm-3n", "share_of_atoms": 0.5, "formation_energy_eV_per_atom": -0.542, "structure_is_by_analogy": true}, {"formula": "TaNi2Ir", "space_group": "Cmcm", "share_of_atoms": 0.5, "formation_energy_eV_per_atom": -0.496, "structure_is_from": "OQMD"}], "energy_above_that_mixture_meV_per_atom": 104}, "structure": {"cell": {"a": 3.943, "c": 7.708}, "sites": [["Ta", "4d", 0, 0.5, 0.25], ["Ni", "2a", 0, 0, 0], ["Ir", "2b", 0, 0, 0.5]], "relaxed_in": "r²SCAN", "before_relaxation": {"source": "a calculated one from the Alexandria database", "space_group": "I4/mmm", "cell": {"a": 3.967, "c": 7.793}, "sites": [["Ta", "4d", 0, 0.5, 0.25], ["Ni", "2a", 0, 0, 0], ["Ir", "2b", 0, 0, 0.5]]}}, "notes_on_the_results": {"notes": ["No lower state came from starting with parallel or opposed spins."]}, "run_times": {"relaxation_and_ground_state": ["The learned potential PET-OMat, first guess at the structure, which DFT may not use (4 atoms): 9 s on 4 vCPUs (AMD EPYC).", "r²SCAN single point, 16 runs: from 6 s (4 atoms, 600 k-points, light settings) to 22 s (8 atoms, 300 k-points, spin-polarised, light settings) on 4 vCPUs (Intel Xeon), summing to 3.3 min.", "r²SCAN relaxation (4 atoms, 600 k-points, 5 steps): 12 s on 4 vCPUs (Intel Xeon).", "r²SCAN relaxation (4 atoms, 3,456 k-points, 5 steps): 17 s on 16 vCPUs (Intel Xeon).", "r²SCAN single point with band energies (4 atoms, 800 k-points, bands at 301 k-points): 15 s on 4 vCPUs (Intel Xeon).", "r²SCAN single point with density of states (4 atoms, 15×15×15 k-mesh): 23 s on 4 vCPUs (Intel Xeon).", "r²SCAN+SOC single point with density of states (4 atoms, 15×15×15 k-mesh): 17 s on 16 vCPUs (Intel Xeon).", "Together these used 26 vCPU-minutes."]}}